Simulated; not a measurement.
{"formula": "Mg3In2Sn", "space_group": "P4/mmm", "property": "electric field gradients and quadrupole couplings", "method": {"name": "r²SCAN", "program": "dft", "known_error": "In our tests on 74 crystals, 83 quadrupole couplings of various elements lay typically 10% from the measured ones, and within 25% four times in five, though small ones can be far off."}, "notes": ["The gradients are for atoms at rest. Vzz is the tensor's principal value of largest size. A coupling is the size of eQVzz/h, for the isotope's tabulated quadrupole moment Q (Stone, IAEA, INDC(NDS)-0833, 2021). A site's number counts its element's sites in the structure's order.", "Spin–orbit coupling is left out, which can move the gradients at and beside In and Sn. In our tests it moved some heavy elements' by next to nothing, and Bi's in Bi₂Se₃ by over half."], "caution": "Some of these results are doubtful; see the notes after them.", "structure": {"cell": {"a": 3.244, "c": 13.071}, "sites": [["Mg", "1a", 0, 0, 0], ["Mg", "2g", 0, 0, 0.3308], ["In", "2h", 0.5, 0.5, 0.1658], ["Sn", "1d", 0.5, 0.5, 0.5]], "relaxed_in": "r²SCAN", "starting_structure": "a calculated one from the Alexandria database"}, "values": {"sites": {"Mg1": {"Vzz_1e21_V_per_m2": 0.06, "asymmetry": 0.0, "isotope": "25Mg", "quadrupole_coupling_size_MHz": 0.299, "highest_NQR_line_MHz": 0.09}, "Mg2": {"Vzz_1e21_V_per_m2": 0.07, "asymmetry": 0.0, "isotope": "25Mg", "quadrupole_coupling_size_MHz": 0.332, "highest_NQR_line_MHz": 0.1}, "In": {"Vzz_1e21_V_per_m2": -4.57, "asymmetry": 0.0, "Vzz_axis": "along c", "isotope": "115In", "quadrupole_coupling_size_MHz": 85.3, "highest_NQR_line_MHz": 14.2}, "Sn": {"Vzz_1e21_V_per_m2": -9.45, "asymmetry": 0.0}}}, "ground_state": {"method": "r²SCAN", "program": "dft", "energy_above_hull_meV_per_atom": 68, "magnetic_order": "none"}, "notes_on_the_results": {"notes": ["By Löwdin's projections, In's p orbital along the axis of Vzz holds 1.14 electrons, and the two across it 0.84 each on average. These counts move charge from anions to cations, so they compare only between sites with like neighbours, and to about 0.03 electron. In our tests such counts followed large changes of a gradient, but not always those of about 10%.", "At Mg1, Mg2 and Sn, a coarser mesh of k-points may change the gradient by up to a quarter, or by 0.04 × 10²¹ V/m² where it is small."]}, "run_times": {"this_property": ["r²SCAN single point with electric field gradients (6 atoms, 2,888 k-points): 8 s on 16 vCPUs (AMD EPYC).", "r²SCAN single point with electric field gradients (6 atoms, 1,350 k-points): 21 s on 4 vCPUs (AMD EPYC).", "r²SCAN single point (6 atoms, 676 k-points): 12 s on 4 vCPUs (AMD EPYC).", "Together these used 4.3 vCPU-minutes."]}}